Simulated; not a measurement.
{"reaction": "NbCl4(OiPr) → NbCl4 + OiPr", "what": "Loss of OiPr from tetrachloro(isopropoxo)niobium as a radical, in the gas", "ligands": {"OiPr": "isopropoxo"}, "about": "Each species is calculated as one uncharged molecule in vacuum, in its lowest form found, whatever its form in a real solid, liquid or vapour. Molecules are chosen to fill series, and some have never been made.", "series": ["Loss of OiPr from MCl4(OiPr) as a radical, in the gas", "Loss of X from NbCl4X as a radical, in the gas", "Loss of OiPr from Nb(OiPr)Z4 as a radical, in the gas"], "method": {"program": "The DFT code, in Gaussian basis sets, with all electrons and scalar relativity (X2C).", "structures": "Shapes, conformers and spins were searched with the learned potential OrbMol-v2. The lowest few of each spin were then relaxed in PBE0-D3(BJ), which also gave the harmonic vibrations. That used x2c-TZVPPall on C and H, and the energies' basis on other atoms.", "energies": "Single points on those structures, each with a search for lower electronic states, in x2c-TZVPPall (quadruple zeta from K on) with added diffuse functions, and with no counterpoise correction. Open shells are unrestricted, and so is a singlet where that lowers it. Each species has the spin that is lowest in ωB97M-V, which is the main method. ωB97M(2) is a double hybrid. Its second-order term can fail badly for a partly filled d shell, above all in the first row.", "CCSD(T)": "On restricted Hartree–Fock orbitals, in x2c-TZVPPall, plus MP2's change on going to x2c-QZVPPall with added diffuse functions. Hf to Hg instead have cc-pwCVTZ-PP and cc-pwCVQZ-PP, with core potentials. The valence is correlated, with any shells just under it, and the rest is frozen. It isn't extrapolated to a complete basis.", "thermal_terms": "An ideal gas at 1 bar, of rigid rotors with PBE0-D3(BJ)'s unscaled harmonic vibrations. The entropy of modes under about 100 cm⁻¹ is damped by Grimme's formula. Only one conformer counts, so entropies and free energies of floppy molecules are rough. All the methods share these terms, and the spin–orbit shift.", "charges_and_bond_orders": "Intrinsic charges and spin populations come from the DFT code's own form of intrinsic atomic orbitals, and bond orders are Wiberg–Mayer indices in similar orbitals.", "spin_orbit_coupling": "Its shift is that of self-consistent two-component PBE0, in a triple-zeta basis with spin–orbit core potentials on heavy atoms. A light degenerate radical has its first-order lowering instead, and a free F, Cl or Br atom has its hydride's shift plus that lowering (an atom's from the DFT code's built-in PBE atom)."}, "check_against_measurements": "This reaction counts as unchecked, as the check had too few cases like it. On 30 measured transition metals' bond enthalpies (nearly all to F, Cl or methyl, and none of them to Zr or Hf), ωB97M-V is off by a mean of 18 kJ/mol (4.8%), and passes the marks that were set beforehand.", "check_of_the_search": "Of 139 random reactions that were searched again, with 2.5 times the effort and other random starts, 0 of 263 species and 2 of 32 saddles came out over 4 kJ/mol lower. The largest fall in a barrier was 41 kJ/mol (13%). The reaction enthalpies moved by a mean of 0.1 kJ/mol (0.04%). That leaves out 1 whose repeat hadn't ended.", "doubts": ["Some of these results are doubtful; see the notes after them."], "products_less_reactants": {"enthalpy_at_298_K_kJ_per_mol": {"ωB97M-V": 316.3, "PBE0-D3(BJ)": 317.3, "r²SCAN-D4": 332.2, "ωB97M(2)": 344.2, "CCSD(T)": 344.0}, "agreement": "The 5 values agree on its sign. They span 28 kJ/mol, or 9% of ωB97M-V's.", "its_parts_kJ_per_mol": {"ωB97M-V electronic energy": 327.7, "spin–orbit shift": -0.3, "PBE0-D3(BJ) zero-point energy": -11.9, "heating to 298 K": 0.8}, "PBE0-D3(BJ)_entropy_at_298_K_J_per_mol_K": 189, "ωB97M-V_Gibbs_energy_at_1_bar_kJ_per_mol": {"298 K": 260, "500 K": 220, "700 K": 181}, "D3(BJ)_dispersion's_part_of_PBE0's_value_kJ_per_mol": 17.4}, "the_broken_bond_in_PBE0-D3(BJ)": {"ligand": "OiPr", "distances_Å": {"Nb–O": 1.828}, "bond_order": 1.18, "relaxed_force_constant_N_per_m": 449, "ligand's_intrinsic_charge_e": -0.13, "ligand's_Bader_charge_e": -0.4, "electronic_energy_to_part_the_unrelaxed_fragments_kJ_per_mol": 411, "their_relaxation_afterwards_kJ_per_mol": {"the rest": -76, "the ligand": -6}}, "ceilings_on_the_rate": {"method": "A rough ceiling, as no path was searched: the equilibrium constant, times the rate at which the two products would rejoin if every collision of hard spheres 5 Å across did so, and at most kT/h. A barrier to rejoining, a change of spin or the need to line up makes the real rate lower, perhaps by powers of ten. It's the forward rate alone, in the high-pressure limit, so a small molecule at a reactor's pressure can be far slower, and a surface far faster. The rates aren't checked against measurements, and an error of 10 kJ/mol changes one 8-fold at 300 °C. The methods share their entropies, whose error can be tenfold too, and isn't in the spread.", "200 °C": {"log10_of_the_rate_per_s": {"ωB97M-V": -15.1, "PBE0-D3(BJ)": -15.2, "r²SCAN-D4": -16.9, "ωB97M(2)": -18.2, "CCSD(T)": -18.2}, "spread_across_methods_in_powers_of_ten": 3.1, "in_ωB97M-V": {"set_by": "the products' parting", "ΔH_kJ_per_mol": 315, "log10_of_the_prefactor_of_exp(−ΔH/RT)_per_s": 19.6}}, "300 °C": {"log10_of_the_rate_per_s": {"ωB97M-V": -9.0, "PBE0-D3(BJ)": -9.1, "r²SCAN-D4": -10.5, "ωB97M(2)": -11.6, "CCSD(T)": -11.5}, "spread_across_methods_in_powers_of_ten": 2.5, "in_ωB97M-V": {"set_by": "the products' parting", "ΔH_kJ_per_mol": 314, "log10_of_the_prefactor_of_exp(−ΔH/RT)_per_s": 19.5}}, "400 °C": {"log10_of_the_rate_per_s": {"ωB97M-V": -4.8, "PBE0-D3(BJ)": -4.8, "r²SCAN-D4": -6.0, "ωB97M(2)": -6.9, "CCSD(T)": -6.9}, "spread_across_methods_in_powers_of_ten": 2.2, "in_ωB97M-V": {"set_by": "the products' parting", "ΔH_kJ_per_mol": 312, "log10_of_the_prefactor_of_exp(−ΔH/RT)_per_s": 19.5}}}, "species": [{"species": "NbCl4(OiPr)", "name": "tetrachloro(isopropoxo)niobium", "formula": "C3H7Cl4NbO", "spin": "singlet", "starts_relaxed": {"by the learned potential": 32, "by DFT, until clearly higher": 4}, "in_PBE0-D3(BJ)": {"bonds_to_the_centre": [{"ligand": "Cl", "count": 1, "distances_Å": {"Nb–Cl": 2.335}, "bond_order": 0.87, "relaxed_force_constant_N_per_m": 206, "ligand's_intrinsic_charge_e": -0.37}, {"ligand": "Cl", "count": 2, "distances_Å": {"Nb–Cl": 2.277}, "bond_order": 1.0, "relaxed_force_constant_N_per_m": 216, "ligand's_intrinsic_charge_e": -0.28}, {"ligand": "Cl", "count": 1, "distances_Å": {"Nb–Cl": 2.311}, "bond_order": 0.93, "relaxed_force_constant_N_per_m": 197, "ligand's_intrinsic_charge_e": -0.32}, {"ligand": "OiPr", "count": 1, "distances_Å": {"Nb–O": 1.828}, "bond_order": 1.18, "relaxed_force_constant_N_per_m": 449, "ligand's_intrinsic_charge_e": -0.13}], "angles_degrees": {"Cl–Nb–Cl": [86, 91, 117, 122], "Cl–Nb–O": [85, 93, 171]}, "centre's_charge_e": {"intrinsic": 1.38, "Bader": 2.52}, "dipole_moment_D": 4.78, "highest_filled_level_eV": -8.53, "orbital_gap_eV": 5.39, "zero_point_energy_kJ_per_mol": 272.8, "entropy_at_298_K_J_per_mol_K": 489, "strongest_harmonic_infrared_bands_[cm⁻¹,km/mol]": [[416, 113], [429, 103], [613, 78], [1047, 263], [1154, 260]], "atoms_Å": "Nb 0.000 0.000 0.000; Cl 0.440 2.179 0.717; Cl 0.908 -0.864 1.901; Cl -2.219 0.639 -0.104; Cl 1.401 0.245 -1.779; C -1.191 -3.038 -2.394; C -1.533 -2.611 -0.984; C -1.513 -3.747 0.015; O -0.609 -1.626 -0.570; H -1.930 -3.758 -2.749; H -0.207 -3.508 -2.423; H -1.190 -2.182 -3.069; H -2.512 -2.115 -0.968; H -0.534 -4.228 0.027; H -1.738 -3.386 1.018; H -2.262 -4.491 -0.261"}}, {"species": "NbCl4", "name": "niobium tetrachloride", "formula": "Cl4Nb", "spin": "doublet", "⟨S²⟩_in_ωB97M-V": 0.753, "starts_relaxed": {"by the learned potential": 16, "by DFT, until clearly higher": 5}, "in_PBE0-D3(BJ)": {"bonds_to_the_centre": [{"ligand": "Cl", "count": 4, "distances_Å": {"Nb–Cl": 2.266}, "bond_order": 1.05, "relaxed_force_constant_N_per_m": 267, "ligand's_intrinsic_charge_e": -0.29}], "angles_degrees": {"Cl–Nb–Cl": [106, 118]}, "centre's_charge_e": {"intrinsic": 1.18, "Bader": 2.12}, "centre's_intrinsic_spin_population": 0.91, "dipole_moment_D": 0.0, "highest_filled_level_eV": -6.36, "orbital_gap_eV": 2.58, "zero_point_energy_kJ_per_mol": 13.0, "entropy_at_298_K_J_per_mol_K": 378, "strongest_harmonic_infrared_bands_[cm⁻¹,km/mol]": [[109, 4], [415, 103], [442, 233]], "atoms_Å": "Nb 0.000 0.000 0.000; Cl 0.593 -2.025 -0.827; Cl -2.192 0.345 0.462; Cl 0.523 1.496 -1.620; Cl 1.076 0.185 1.986"}}, {"species": "OiPr", "name": "isopropoxyl radical", "formula": "C3H7O", "smiles": "CC(C)[O]", "spin": "doublet", "⟨S²⟩_in_ωB97M-V": 0.754}], "notes_on_the_results": {"doubts": ["ωB97M-V's reaction energy is 28 kJ/mol below CCSD(T)'s 355 (both electronic), so the main value is unsure."]}, "run_times": ["search over shapes, conformers and spins, with the learned potential OrbMol-v2, 3 runs (5 to 16 atoms): 14 to 93 s each on 4 vCPUs (AMD EPYC).", "PBE0-D3(BJ) relaxations and vibrations, in the DFT code (16 atoms): 926 s on 8 vCPUs (AMD EPYC).", "single points in four functionals, with PBE0's charges and bond orders, in the DFT code (16 atoms): 184 s on 8 vCPUs (AMD EPYC).", "PBE0-D3(BJ) relaxations and vibrations, in the DFT code, 2 runs (5 to 11 atoms): 35 to 1,064 s each on 4 vCPUs (AMD EPYC).", "single points in four functionals, with PBE0's charges and bond orders, in the DFT code, 2 runs (5 to 11 atoms): 49 to 100 s each on 4 vCPUs (AMD EPYC).", "PBE0 single points without and with spin–orbit coupling, in the DFT code (16 atoms): 23 s on 8 vCPUs (AMD EPYC).", "CCSD(T) in a triple-zeta basis, and MP2 in a quadruple-zeta one, in the DFT code (16 atoms): 443 s on 32 vCPUs (AMD EPYC).", "PBE0 single points without and with spin–orbit coupling, in the DFT code, 2 runs (5 to 11 atoms): 33 to 57 s each on 4 vCPUs (AMD EPYC).", "CCSD(T) in a triple-zeta basis, and MP2 in a quadruple-zeta one, in the DFT code, 2 runs (5 to 11 atoms): 95 to 465 s each on 8 vCPUs (AMD EPYC).", "PBE0-D3(BJ) single points of the two unrelaxed fragments, in the DFT code (5 atoms): 39 s on 4 vCPUs (AMD EPYC)."]}